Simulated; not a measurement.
{"series": "Hf0.5Zr0.5O2 with 2n La on cation sites and n anion vacancies, in a cell of 32 formula units, as a (001) film at 0% strain", "what_changes": "the number n", "about": "These values are gathered from the members' own records, and the series may have further members that aren't given here. A pair of members is compared in the methods that have both. The methods disagree on it if two put it in opposite orders, each by more than any stated margin, and it's otherwise too close to tell if one is within that margin. Signs are counted likewise. A percentage is null where the mean size is within the margin. Agreement between methods doesn't show that they're right.", "quantities": [{"quantity": "the monoclinic (P2₁/c) phase's energy over that of the polar phase in the film's named orientation, in meV per formula unit", "methods_and_checks": ["DFT, from structures that the learned potential PET-MAD proposed. Each semilocal functional has its own relaxations, and any other method is a single point on those of r²SCAN+rVV10. A film is a bulk cell, strained from its own composition's stress-free polar phase. This phase takes its lowest orientation on that plane in r²SCAN+rVV10, while the polar one that it's set against isn't turned. The other methods mostly keep that orientation, which needn't be their lowest. The nearest checks against measurements follow, for r²SCAN+rVV10. The tetragonal phase's energy over the monoclinic's at 0 K, against the heats of that change in hot HfO2 and ZrO2: 28% too high on 2 values (mark 30%); the change is 98% off. This missed our marks. Whether the dopants with which one lab found a high remanent polarisation (Y, La, Sr, Ba, Nd, Sm and Er) favour polar over monoclinic HfO2, at 6.25%, more than those with a low one (Al, Ga, In, Mg, Co and Ni): 42 of 42 pairs go the right way. This met our marks. The order within either group wasn't tested. Which way HfO2's phases move with more Y, Sr, Ba, Mg or Ce, against experiment: 5 of 6 go the right way. This met our marks. The wrong one is Mg's."], "members": [{"member": "n = 0 (Hf16Zr16O64)", "r²SCAN+rVV10": -34.3, "r²SCAN": -48.2, "PBEsol": -50.7, "LDA": -39.8, "HSE06": -55.8}, {"member": "n = 1 (Hf15Zr15La2O63)", "r²SCAN+rVV10": -8.3, "r²SCAN": -20.3, "PBEsol": -23.4, "LDA": -12.6, "HSE06": -27.1}, {"member": "n = 2 (Hf14Zr14La4O62)", "r²SCAN": -6.7, "PBEsol": -7.1, "LDA": 7.1, "HSE06": -15.2}]}, {"quantity": "the tetragonal (P4₂/nmc) phase's energy over that of the polar phase in the film's named orientation, in meV per formula unit", "methods_and_checks": ["DFT, from structures that the learned potential PET-MAD proposed. Each semilocal functional has its own relaxations, and any other method is a single point on those of r²SCAN+rVV10. A film is a bulk cell, strained from its own composition's stress-free polar phase. This phase takes its lowest orientation on that plane in r²SCAN+rVV10, while the polar one that it's set against isn't turned. The other methods mostly keep that orientation, which needn't be their lowest. The nearest checks against measurements follow, for r²SCAN+rVV10. The tetragonal phase's energy over the monoclinic's at 0 K, against the heats of that change in hot HfO2 and ZrO2: 28% too high on 2 values (mark 30%); the change is 98% off. This missed our marks. Whether the dopants with which one lab found a high remanent polarisation (Y, La, Sr, Ba, Nd, Sm and Er) favour polar over monoclinic HfO2, at 6.25%, more than those with a low one (Al, Ga, In, Mg, Co and Ni): 42 of 42 pairs go the right way. This met our marks. The order within either group wasn't tested. Which way HfO2's phases move with more Y, Sr, Ba, Mg or Ce, against experiment: 5 of 6 go the right way. This met our marks. The wrong one is Mg's."], "members": [{"member": "n = 0 (Hf16Zr16O64)", "r²SCAN+rVV10": 58.8, "r²SCAN": 60.0, "PBEsol": 56.3, "LDA": 49.5, "HSE06": 58.5}, {"member": "n = 1 (Hf15Zr15La2O63)", "note": "No value, as the tetragonal phase distorted past our own limits for counting it as that phase."}, {"member": "n = 2 (Hf14Zr14La4O62)", "note": "Its own record lists a doubt. The cell that is listed as tetragonal is so only on average. It has distorted with the cell's own period, and only 24% of the Hf and Zr that could have eight bonds keep them. An undistorted tetragonal phase would lie higher.", "r²SCAN": -10.6, "PBEsol": -16.0, "LDA": -28.0, "HSE06": -14.4}]}, {"quantity": "the best-oriented polar phase's energy over that of the polar phase in the film's named orientation, in meV per formula unit", "methods_and_checks": ["DFT, from structures that the learned potential PET-MAD proposed. Each semilocal functional has its own relaxations, and any other method is a single point on those of r²SCAN+rVV10. A film is a bulk cell, strained from its own composition's stress-free polar phase. This phase takes its lowest orientation on that plane in r²SCAN+rVV10, while the polar one that it's set against isn't turned. The other methods mostly keep that orientation, which needn't be their lowest. The nearest checks against measurements follow, for r²SCAN+rVV10. The tetragonal phase's energy over the monoclinic's at 0 K, against the heats of that change in hot HfO2 and ZrO2: 28% too high on 2 values (mark 30%); the change is 98% off. This missed our marks. Whether the dopants with which one lab found a high remanent polarisation (Y, La, Sr, Ba, Nd, Sm and Er) favour polar over monoclinic HfO2, at 6.25%, more than those with a low one (Al, Ga, In, Mg, Co and Ni): 42 of 42 pairs go the right way. This met our marks. The order within either group wasn't tested. Which way HfO2's phases move with more Y, Sr, Ba, Mg or Ce, against experiment: 5 of 6 go the right way. This met our marks. The wrong one is Mg's."], "members": [{"member": "n = 0 (Hf16Zr16O64)", "r²SCAN+rVV10": 0.0, "r²SCAN": 0.0, "PBEsol": 0.0, "LDA": 0.0, "HSE06": 0.0}, {"member": "n = 1 (Hf15Zr15La2O63)", "r²SCAN+rVV10": 0.0, "r²SCAN": 0.0, "PBEsol": 0.0, "LDA": 0.0, "HSE06": 0.0}, {"member": "n = 2 (Hf14Zr14La4O62)", "r²SCAN+rVV10": 0.0, "r²SCAN": 0.0, "PBEsol": 0.0, "LDA": 0.0, "HSE06": 0.0}], "agreement": {"margin": 2.0, "all methods": {"on_each_member's_sign": {"agree": 0, "disagree": 0, "too_close_to_tell": 3}, "on_each_pair's_order": {"agree": 0, "disagree": 0, "too_close_to_tell": 3}}, "r²SCAN against r²SCAN+rVV10": {"on_each_member's_sign": {"agree": 0, "disagree": 0, "too_close_to_tell": 3}, "on_each_pair's_order": {"agree": 0, "disagree": 0, "too_close_to_tell": 3}, "mean_difference": 0.0, "mean_absolute_difference_as_percent_of_the_mean_size": null, "mean_absolute_difference_in_changes_between_members_as_percent_of_their_mean_size": null}, "PBEsol against r²SCAN+rVV10": {"on_each_member's_sign": {"agree": 0, "disagree": 0, "too_close_to_tell": 3}, "on_each_pair's_order": {"agree": 0, "disagree": 0, "too_close_to_tell": 3}, "mean_difference": 0.0, "mean_absolute_difference_as_percent_of_the_mean_size": null, "mean_absolute_difference_in_changes_between_members_as_percent_of_their_mean_size": null}, "LDA against r²SCAN+rVV10": {"on_each_member's_sign": {"agree": 0, "disagree": 0, "too_close_to_tell": 3}, "on_each_pair's_order": {"agree": 0, "disagree": 0, "too_close_to_tell": 3}, "mean_difference": 0.0, "mean_absolute_difference_as_percent_of_the_mean_size": null, "mean_absolute_difference_in_changes_between_members_as_percent_of_their_mean_size": null}, "HSE06 against r²SCAN+rVV10": {"on_each_member's_sign": {"agree": 0, "disagree": 0, "too_close_to_tell": 3}, "on_each_pair's_order": {"agree": 0, "disagree": 0, "too_close_to_tell": 3}, "mean_difference": 0.0, "mean_absolute_difference_as_percent_of_the_mean_size": null, "mean_absolute_difference_in_changes_between_members_as_percent_of_their_mean_size": null}}}, {"quantity": "the polar phase's gap, in eV", "methods_and_checks": ["DFT, from structures that the learned potential PET-MAD proposed. Each semilocal functional has its own relaxations, and any other method is a single point on those of r²SCAN+rVV10. A film is a bulk cell, strained from its own composition's stress-free polar phase. The gap counts a defect's level. The nearest checks against measurements follow. The HSE06 gap, against a film of Hf0.5Zr0.5O2: 6% too high on 1 value (mark 10%). This met our marks."], "members": [{"member": "n = 0 (Hf16Zr16O64)", "r²SCAN+rVV10": 4.58, "r²SCAN": 4.58, "PBEsol": 4.03, "LDA": 4.06, "HSE06": 5.72}, {"member": "n = 1 (Hf15Zr15La2O63)", "r²SCAN+rVV10": 3.94, "r²SCAN": 3.98, "PBEsol": 3.47, "LDA": 3.45, "HSE06": 5.0}, {"member": "n = 2 (Hf14Zr14La4O62)", "r²SCAN+rVV10": 4.19, "r²SCAN": 4.21, "PBEsol": 3.7, "LDA": 3.65, "HSE06": 5.3}], "agreement": {"margin": 0.03, "all methods": {"on_each_member's_sign": {"agree": 3, "disagree": 0}, "on_each_pair's_order": {"agree": 3, "disagree": 0}}, "r²SCAN against r²SCAN+rVV10": {"on_each_member's_sign": {"agree": 3, "disagree": 0}, "on_each_pair's_order": {"agree": 3, "disagree": 0}, "mean_difference": 0.02, "mean_absolute_difference_as_percent_of_the_mean_size": 0.5, "mean_absolute_difference_in_changes_between_members_as_percent_of_their_mean_size": 6.3}, "PBEsol against r²SCAN+rVV10": {"on_each_member's_sign": {"agree": 3, "disagree": 0}, "on_each_pair's_order": {"agree": 3, "disagree": 0}, "mean_difference": -0.503, "mean_absolute_difference_as_percent_of_the_mean_size": 11.9, "mean_absolute_difference_in_changes_between_members_as_percent_of_their_mean_size": 12.5}, "LDA against r²SCAN+rVV10": {"on_each_member's_sign": {"agree": 3, "disagree": 0}, "on_each_pair's_order": {"agree": 3, "disagree": 0}, "mean_difference": -0.517, "mean_absolute_difference_as_percent_of_the_mean_size": 12.2, "mean_absolute_difference_in_changes_between_members_as_percent_of_their_mean_size": 7.8}, "HSE06 against r²SCAN+rVV10": {"on_each_member's_sign": {"agree": 3, "disagree": 0}, "on_each_pair's_order": {"agree": 3, "disagree": 0}, "mean_difference": 1.1, "mean_absolute_difference_as_percent_of_the_mean_size": 26.0, "mean_absolute_difference_in_changes_between_members_as_percent_of_their_mean_size": 12.5}}}, {"quantity": "the barrier to uniform reversal by the tetragonal structure, in meV per formula unit", "methods_and_checks": ["DFT, from structures that the learned potential PET-MAD proposed. Each semilocal functional has its own relaxations, and any other method is a single point on those of r²SCAN+rVV10. A film is a bulk cell, strained from its own composition's stress-free polar phase. A barrier is its top over the starting state, so it leaves out the larger climb from any lower structure on the way. Barriers have no measured values. The nearest checks against measurements follow, for r²SCAN+rVV10. The steepest slope of a uniform reversal's energy against its polarisation, on the route where it's least, against the coercive fields along c of (111) HfO2 films with Ce, Y or Zr: 7.7 times as large on 5 values (mark 50%). This missed our marks. Films switch by nuclei and moving walls."], "members": [{"member": "n = 0 (Hf16Zr16O64)", "r²SCAN+rVV10": 64.5, "r²SCAN": 63.1, "PBEsol": 61.8, "LDA": 60.5, "HSE06": 61.9}, {"member": "n = 1 (Hf15Zr15La2O63)", "r²SCAN+rVV10": 56.8, "r²SCAN": 54.4, "PBEsol": 51.6, "LDA": 50.4, "HSE06": 51.1}, {"member": "n = 2 (Hf14Zr14La4O62)", "note": "No value, as the reversed state relaxed to a structure nearer to the tetragonal phase."}], "agreement": {"margin": 2.0, "all methods": {"on_each_member's_sign": {"agree": 2, "disagree": 0}, "on_each_pair's_order": {"agree": 1, "disagree": 0}}, "r²SCAN against r²SCAN+rVV10": {"on_each_member's_sign": {"agree": 2, "disagree": 0}, "on_each_pair's_order": {"agree": 1, "disagree": 0}, "mean_difference": -1.9, "mean_absolute_difference_as_percent_of_the_mean_size": 3.1, "mean_absolute_difference_in_changes_between_members_as_percent_of_their_mean_size": 13.0}, "PBEsol against r²SCAN+rVV10": {"on_each_member's_sign": {"agree": 2, "disagree": 0}, "on_each_pair's_order": {"agree": 1, "disagree": 0}, "mean_difference": -3.95, "mean_absolute_difference_as_percent_of_the_mean_size": 6.5, "mean_absolute_difference_in_changes_between_members_as_percent_of_their_mean_size": 32.5}, "LDA against r²SCAN+rVV10": {"on_each_member's_sign": {"agree": 2, "disagree": 0}, "on_each_pair's_order": {"agree": 1, "disagree": 0}, "mean_difference": -5.2, "mean_absolute_difference_as_percent_of_the_mean_size": 8.6, "mean_absolute_difference_in_changes_between_members_as_percent_of_their_mean_size": 31.2}, "HSE06 against r²SCAN+rVV10": {"on_each_member's_sign": {"agree": 2, "disagree": 0}, "on_each_pair's_order": {"agree": 1, "disagree": 0}, "mean_difference": -4.15, "mean_absolute_difference_as_percent_of_the_mean_size": 6.8, "mean_absolute_difference_in_changes_between_members_as_percent_of_their_mean_size": 40.3}}}, {"quantity": "the barrier to uniform reversal across the cation planes, in meV per formula unit", "methods_and_checks": ["DFT, from structures that the learned potential PET-MAD proposed. Each semilocal functional has its own relaxations, and any other method is a single point on those of r²SCAN+rVV10. A film is a bulk cell, strained from its own composition's stress-free polar phase. A barrier is its top over the starting state, so it leaves out the larger climb from any lower structure on the way. Barriers have no measured values. The nearest checks against measurements follow, for r²SCAN+rVV10. The steepest slope of a uniform reversal's energy against its polarisation, on the route where it's least, against the coercive fields along c of (111) HfO2 films with Ce, Y or Zr: 7.7 times as large on 5 values (mark 50%). This missed our marks. Films switch by nuclei and moving walls."], "members": [{"member": "n = 0 (Hf16Zr16O64)", "r²SCAN+rVV10": 150.5, "r²SCAN": 164.5, "PBEsol": 154.6, "LDA": 150.6, "HSE06": 183.8}, {"member": "n = 1 (Hf15Zr15La2O63)", "r²SCAN+rVV10": 139.2, "r²SCAN": 150.2, "PBEsol": 141.0, "LDA": 138.5, "HSE06": 167.2}, {"member": "n = 2 (Hf14Zr14La4O62)", "note": "Its own record lists a doubt. On the route across the cation planes, in r²SCAN+rVV10, r²SCAN, PBEsol and LDA, an atom ends on another site than its own, as when it fills a vacancy. That hop is part of the route's energies and of the charge that it moves.", "r²SCAN+rVV10": 177.9, "r²SCAN": 181.1, "PBEsol": 173.0, "LDA": 180.0, "HSE06": 195.5}], "agreement": {"margin": 2.0, "all methods": {"on_each_member's_sign": {"agree": 3, "disagree": 0}, "on_each_pair's_order": {"agree": 3, "disagree": 0}}, "r²SCAN against r²SCAN+rVV10": {"on_each_member's_sign": {"agree": 3, "disagree": 0}, "on_each_pair's_order": {"agree": 3, "disagree": 0}, "mean_difference": 9.4, "mean_absolute_difference_as_percent_of_the_mean_size": 6.0, "mean_absolute_difference_in_changes_between_members_as_percent_of_their_mean_size": 27.9}, "PBEsol against r²SCAN+rVV10": {"on_each_member's_sign": {"agree": 3, "disagree": 0}, "on_each_pair's_order": {"agree": 3, "disagree": 0}, "mean_difference": 0.333, "mean_absolute_difference_as_percent_of_the_mean_size": 2.3, "mean_absolute_difference_in_changes_between_members_as_percent_of_their_mean_size": 23.3}, "LDA against r²SCAN+rVV10": {"on_each_member's_sign": {"agree": 3, "disagree": 0}, "on_each_pair's_order": {"agree": 3, "disagree": 0}, "mean_difference": 0.5, "mean_absolute_difference_as_percent_of_the_mean_size": 0.6}, "HSE06 against r²SCAN+rVV10": {"on_each_member's_sign": {"agree": 3, "disagree": 0}, "on_each_pair's_order": {"agree": 3, "disagree": 0}, "mean_difference": 26.3, "mean_absolute_difference_as_percent_of_the_mean_size": 16.9, "mean_absolute_difference_in_changes_between_members_as_percent_of_their_mean_size": 40.6}}}, {"quantity": "the barrier on the lowest free path found, in meV per formula unit", "methods_and_checks": ["DFT, from structures that the learned potential PET-MAD proposed. Each semilocal functional has its own relaxations, and any other method is a single point on those of r²SCAN+rVV10. A film is a bulk cell, strained from its own composition's stress-free polar phase. A barrier is its top over the starting state, so it leaves out the larger climb from any lower structure on the way. On a free path the rows of atoms needn't reverse in step, so its barrier depends on the cell's size. The main method is r²SCAN+rVV10. The other methods have only the saddle that is highest in the main one. Barriers have no measured values. The nearest checks against measurements follow, for r²SCAN+rVV10. The steepest slope of a uniform reversal's energy against its polarisation, on the route where it's least, against the coercive fields along c of (111) HfO2 films with Ce, Y or Zr: 7.7 times as large on 5 values (mark 50%). This missed our marks. Films switch by nuclei and moving walls."], "members": [{"member": "n = 0 (Hf16Zr16O64)", "r²SCAN+rVV10": 35.5, "r²SCAN": 36.3, "PBEsol": 32.4, "LDA": 34.7, "HSE06": 38.9}, {"member": "n = 1 (Hf15Zr15La2O63)", "note": "No value, for a reason that its own record gives."}, {"member": "n = 2 (Hf14Zr14La4O62)", "note": "Not every route had a reversed state to search towards. The free path began as the route across the cation planes. Its own record lists a doubt. On the route across the cation planes, in r²SCAN+rVV10, r²SCAN, PBEsol and LDA, an atom ends on another site than its own, as when it fills a vacancy. That hop is part of the route's energies and of the charge that it moves. r²SCAN+rVV10 found no saddle near the free path's top, which was only relaxed across PET-MAD's path, and wasn't relaxed in other functionals. The free path's top lies at 6.79 eV a cell in PET-MAD and 2.20 in r²SCAN+rVV10, where an atom has moved 1.31 Å from the path. So the search is a poor guide here, and it wasn't tested that this saddle still joins the two states.", "r²SCAN+rVV10": 69.1, "HSE06": 64.6}], "agreement": {"margin": 2.0, "all methods": {"on_each_member's_sign": {"agree": 2, "disagree": 0}, "on_each_pair's_order": {"agree": 1, "disagree": 0}}, "HSE06 against r²SCAN+rVV10": {"on_each_member's_sign": {"agree": 2, "disagree": 0}, "on_each_pair's_order": {"agree": 1, "disagree": 0}, "mean_difference": -0.55, "mean_absolute_difference_as_percent_of_the_mean_size": 7.6, "mean_absolute_difference_in_changes_between_members_as_percent_of_their_mean_size": 23.5}}}, {"quantity": "the polarisation that reverses by the tetragonal structure, in μC/cm²", "methods_and_checks": ["DFT, from structures that the learned potential PET-MAD proposed. Each semilocal functional has its own relaxations, and any other method is a single point on those of r²SCAN+rVV10. A film is a bulk cell, strained from its own composition's stress-free polar phase. The nearest checks against measurements follow, for r²SCAN+rVV10. The polarisation by the tetragonal route, against spontaneous ones inferred from Y-doped HfO2 films: 12% off on 3 values (mark 20%). This met our marks. That polarisation, against √3 times the remanent one of (111) HfO2 films with Ce, Y or Zr: 2.1 times as large on 5 values (mark 20%); the changes are 46% off; 2 of 2 go the right way. This missed our marks. A remanent value counts only the part of a film that is polar and switches."], "members": [{"member": "n = 0 (Hf16Zr16O64)", "r²SCAN+rVV10": 53.8, "r²SCAN": 52.0, "PBEsol": 54.5, "LDA": 56.6}, {"member": "n = 1 (Hf15Zr15La2O63)", "r²SCAN+rVV10": 46.7, "r²SCAN": 44.9, "PBEsol": 47.1, "LDA": 48.1}, {"member": "n = 2 (Hf14Zr14La4O62)", "note": "No value, as the reversed state relaxed to a structure nearer to the tetragonal phase."}], "agreement": {"margin": 0.3, "all methods": {"on_each_member's_sign": {"agree": 2, "disagree": 0}, "on_each_pair's_order": {"agree": 1, "disagree": 0}}, "r²SCAN against r²SCAN+rVV10": {"on_each_member's_sign": {"agree": 2, "disagree": 0}, "on_each_pair's_order": {"agree": 1, "disagree": 0}, "mean_difference": -1.8, "mean_absolute_difference_as_percent_of_the_mean_size": 3.6, "mean_absolute_difference_in_changes_between_members_as_percent_of_their_mean_size": 0.0}, "PBEsol against r²SCAN+rVV10": {"on_each_member's_sign": {"agree": 2, "disagree": 0}, "on_each_pair's_order": {"agree": 1, "disagree": 0}, "mean_difference": 0.55, "mean_absolute_difference_as_percent_of_the_mean_size": 1.1, "mean_absolute_difference_in_changes_between_members_as_percent_of_their_mean_size": 4.2}, "LDA against r²SCAN+rVV10": {"on_each_member's_sign": {"agree": 2, "disagree": 0}, "on_each_pair's_order": {"agree": 1, "disagree": 0}, "mean_difference": 2.1, "mean_absolute_difference_as_percent_of_the_mean_size": 4.2, "mean_absolute_difference_in_changes_between_members_as_percent_of_their_mean_size": 19.7}}}, {"quantity": "the polarisation that reverses across the cation planes, in μC/cm²", "methods_and_checks": ["DFT, from structures that the learned potential PET-MAD proposed. Each semilocal functional has its own relaxations, and any other method is a single point on those of r²SCAN+rVV10. A film is a bulk cell, strained from its own composition's stress-free polar phase. The nearest checks against measurements follow, for r²SCAN+rVV10. The polarisation by the tetragonal route, against spontaneous ones inferred from Y-doped HfO2 films: 12% off on 3 values (mark 20%). This met our marks. That polarisation, against √3 times the remanent one of (111) HfO2 films with Ce, Y or Zr: 2.1 times as large on 5 values (mark 20%); the changes are 46% off; 2 of 2 go the right way. This missed our marks. A remanent value counts only the part of a film that is polar and switches."], "members": [{"member": "n = 0 (Hf16Zr16O64)", "r²SCAN+rVV10": 67.3, "r²SCAN": 68.5, "PBEsol": 66.9, "LDA": 66.8}, {"member": "n = 1 (Hf15Zr15La2O63)", "r²SCAN+rVV10": 65.6, "r²SCAN": 67.0, "PBEsol": 65.9, "LDA": 65.7}, {"member": "n = 2 (Hf14Zr14La4O62)", "note": "Its own record lists a doubt. On the route across the cation planes, in r²SCAN+rVV10, r²SCAN, PBEsol and LDA, an atom ends on another site than its own, as when it fills a vacancy. That hop is part of the route's energies and of the charge that it moves.", "r²SCAN+rVV10": 73.5, "r²SCAN": 74.2, "PBEsol": 74.4, "LDA": 76.2}], "agreement": {"margin": 0.3, "all methods": {"on_each_member's_sign": {"agree": 3, "disagree": 0}, "on_each_pair's_order": {"agree": 3, "disagree": 0}}, "r²SCAN against r²SCAN+rVV10": {"on_each_member's_sign": {"agree": 3, "disagree": 0}, "on_each_pair's_order": {"agree": 3, "disagree": 0}, "mean_difference": 1.1, "mean_absolute_difference_as_percent_of_the_mean_size": 1.6, "mean_absolute_difference_in_changes_between_members_as_percent_of_their_mean_size": 8.9}, "PBEsol against r²SCAN+rVV10": {"on_each_member's_sign": {"agree": 3, "disagree": 0}, "on_each_pair's_order": {"agree": 3, "disagree": 0}, "mean_difference": 0.267, "mean_absolute_difference_as_percent_of_the_mean_size": 0.8, "mean_absolute_difference_in_changes_between_members_as_percent_of_their_mean_size": 16.5}, "LDA against r²SCAN+rVV10": {"on_each_member's_sign": {"agree": 3, "disagree": 0}, "on_each_pair's_order": {"agree": 3, "disagree": 0}, "mean_difference": 0.767, "mean_absolute_difference_as_percent_of_the_mean_size": 1.6, "mean_absolute_difference_in_changes_between_members_as_percent_of_their_mean_size": 40.5}}}]}